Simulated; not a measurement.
{"reaction": "[Ni(H₂O)₆]²⁺ + C₇H₅O₂⁻ ⇌ [Ni(C₇H₅O₂)(H₂O)₅]⁺ + H₂O", "what": "Binding of C₇H₅O₂⁻, to give Ni(II) with 1 × benzoate, at a net charge of +1", "ligand": {"name": "benzoate", "as_a_neutral_molecule": "C₇H₆O₂", "SMILES_without_its_movable_protons,_and_with_its_donors_numbered": "[O-:1]C(c1ccccc1)=[O:2]"}, "about": "An equilibrium in water at 25 °C and infinite dilution, of the sort that decides what wet etches, cleans and polishes dissolve and keep in solution. A complex here has one central atom, and is given in its lowest form found, with whatever number of bound waters that has. Ions and ligands are crossed to fill series, so many of these species would really precipitate, polymerise or react further, or form too slowly to be seen, and none of that is considered.", "series": ["Binding of C₇H₅O₂⁻, to give M(II) with 1 × benzoate, at a net charge of +1", "Binding of L, with a charge of −1, to give Ni(II) with 1 × L, at a net charge of +1", "Binding of C₇H₅O₂⁻, to give Ni(II) with n × benzoate, at a net charge of +2 − n"], "method": {"solvent": "There are two models of the water, both inside a continuum. The fuller one gives each solute 12 explicit outer waters, beyond any that are bound to its centre. The other has no outer waters. The continuum has no hydrogen bonds, and hydrates small or highly charged ions too weakly, so without outer waters a reaction that neutralises charge is often too favourable by many powers of ten.", "structures": "The learned potential OrbMol-v2, with a cheap continuum and corrections from DFT, searched the number of bound waters, the donors, the protons' places, the shape and the conformation. The lowest forms were then relaxed in B3LYP-D4 by PySCF, in C-PCM water with SMD's radii, with def2-SVP on H to F, def2-TZVP on heavier atoms (less the main groups' f functions), and diffuse functions on N, chalcogens and halogens. They were ranked by their free energy in ωB97M-V, the main method, less 8 kJ/mol for each bound water, which is our estimate of its gain from outer waters. The lowest was given outer waters, as were any close second and any likely form with one or two more bound waters, which may last only among outer ones. The lowest of those was then taken, by that method and the potential's vibrations, or by DFT's own where those were in doubt. It's used in every method. The model with no outer waters uses the form from which that cluster was begun, which needn't be its own lowest. Except under its clusters, a species is described below as it is with no outer waters.", "outer_waters": "The learned potential searched about 250 arrangements of the outer waters on that form, and B3LYP-D4 relaxed the whole of the likeliest cluster in which the solute keeps its protons and ligands. Its vibrations are from one-sided differences of DFT's forces, less the potential's estimate of their anharmonic error. A solute X has the chemical potential of X(H₂O)₁₂, less that of (H₂O)₁₂ at a twelfth of the liquid's concentration. One minimum so stands for the liquid's many arrangements. Bound waters may come off as it relaxes, which leaves more than 12 outer ones, and those further ones are subtracted at water's own chemical potential. The solute's conformation isn't searched again among the waters, so it may keep an inner hydrogen bond that they would really open. A free ligand, or an ion with only water's ligands, usually has the mean of two or three independent searches. Any CCSD(T) value with outer waters is ωB97M-V's, plus what CCSD(T) changes in the reaction without them, in which each proton is for this counted as H₃O⁺ less H₂O. There is none if a species has another form among the waters.", "free_energies": "All methods share the terms for nuclear motion: a rigid rotor with B3LYP-D4's unscaled harmonic vibrations, from differences of its forces, with Grimme's free-rotor entropy for modes under about 100 cm⁻¹. Small imaginary wavenumbers, which waters' nearly free turns often give, count as real. The terms include the spin's multiplicity and the symmetry number, which for a complex and its clusters is that of its donors on the nearest ideal polyhedron, halved if it's chiral and its ligand isn't. A linear complex has the whole molecule's, if that is larger. Other forms, conformers and orbital degeneracy aren't counted. Solutes are at 1 mol/L, and water is the pure liquid.", "energies": "Final energies are single points by PySCF, in the def2-TZVPD basis with density fitting, in SMD's continuum of water at 25 °C, with SMD18's radii for Br and I and at least 2 Å for each metal. Elements past Kr have def2's scalar-relativistic core potentials, and there is no other relativity, no spin–orbit coupling and no counterpoise correction. The second continuum is C-PCM, with 1.2 times the van der Waals radii (1.32 Å for H, and at least 2.4 Å for metals) and no surface tensions. The values in a vacuum are on the same structures. There most ions with two or more negative charges don't bind their last electrons, which only the basis holds in. Open shells are unrestricted. Several fillings of the centre's open shell were tried where its levels lie close.", "water": "With outer waters, a water molecule's chemical potential is the step from (H₂O)₁₂ to (H₂O)₁₃, by the means of about 16 searches of each. Without them, it's that of one molecule in the continuum, at 55.34 mol/L.", "properties": "Charges, spins and Wiberg's bond orders are of ωB97M-V's orbitals in SMD, in intrinsic atomic orbitals that are built on the free atoms' Hartree–Fock orbitals. The frontier levels are that calculation's too, where the lowest empty one is often a diffuse state, and the dipole is about the centre of mass.", "tests": "Of 464 species that were searched again with twice the starts, 13 came out over 14 kJ/mol lower with outer waters, which is 2.5 powers of ten in a constant, and 13 as much higher. The largest fall was 25 kJ/mol. Of 925 searches of outer waters on ions that had several, 1 ended over 25 kJ/mol above their middle one, or the lower of two. Such a stray is left out, but wouldn't be noticed in a complex with a ligand, which nearly always has only one. In 189 reactions with no outer waters, ωB97M-V/def2-QZVPPD was 2.9 kJ/mol from the main method on average (4.2% of their free energies' mean size). In 189 reactions with no outer waters, ωB97M-V by Psi4 was 0.9 kJ/mol from the main method on average (1.3% of their free energies' mean size).", "runs": "The runs below include those on rival forms, whose warnings needn't apply to the forms that are used."}, "results": [{"model": "with 12 outer waters", "equation": "[Ni(H₂O)₆]²⁺ + C₇H₅O₂⁻ ⇌ [Ni(C₇H₅O₂)(H₂O)₅]⁺ + H₂O", "known_error": "Against 553 binding constants that were measured, or follow from measured constants, ωB97M-V's values with 12 outer waters were 2.5 powers of ten off on average (50% of their mean size), with a mean error of +1.8. The other methods' average misses were: PBE0-D3(BJ) 3.3, r²SCAN-D4 2.9, CCSD(T) 2.5 (on 131). Between like-charged cases that differ only in the ion or the ligand, the 2741 changes were off by 67% of their measured mean size, and 92% of the 1754 of a power of ten or more had the right sign. Within one oxidation state, the 2708 changes were off by 67% of their measured mean size, and 92% of the 1736 of a power of ten or more had the right sign. The check of ωB97M-V, whose marks were 2 powers of ten, 50% and 85%, was missed. For the 270 with a ligand that we class, like this one, as binding by one donor, the mean error was +0.3, with a standard deviation of 1.9. For the 137 with this case's charges, the mean error was +1.3, with a standard deviation of 2.0. For the 43 with this ion, the mean error was +3.4, with a standard deviation of 2.5. For the 5 with this ligand, the mean error was +3.1, with a standard deviation of 1.0.", "scatter": "Independent searches of one solute's outer waters scatter by about 6 kJ/mol, which here is a standard deviation of about 1.3 in the value.", "log₁₀ K of binding": {"ωB97M-V": 4.7, "PBE0-D3(BJ)": 4.7, "r²SCAN-D4": 4.7}, "agreement": "The 3 methods agree in sign, and span 0.0, or 0% of ωB97M-V's value. They share the structures and the model of the water, whose errors aren't in that spread."}, {"model": "with no outer waters", "equation": "[Ni(H₂O)₆]²⁺ + C₇H₅O₂⁻ ⇌ [Ni(C₇H₅O₂)(H₂O)₅]⁺ + H₂O", "known_error": "Against 553 binding constants that were measured, or follow from measured constants, ωB97M-V's values with no outer waters were 9.3 powers of ten off on average (185% of their mean size), with a mean error of +9.3. The other methods' average misses were: PBE0-D3(BJ) 10.0, r²SCAN-D4 10.1, LC-ωPBE-D3(BJ) 10.4, CCSD(T) 9.1 (on 188). Between like-charged cases that differ only in the ion or the ligand, the 2741 changes were off by 121% of their measured mean size, and 93% of the 1754 of a power of ten or more had the right sign. Within one oxidation state, the 2708 changes were off by 120% of their measured mean size, and 93% of the 1736 of a power of ten or more had the right sign. The check of ωB97M-V, whose marks were 2 powers of ten, 50% and 85%, was missed. For the 270 with a ligand that we class, like this one, as binding by one donor, the mean error was +6.9, with a standard deviation of 5.1. For the 137 with this case's charges, the mean error was +7.7, with a standard deviation of 4.2. For the 43 with this ion, the mean error was +9.3, with a standard deviation of 5.4. For the 5 with this ligand, the mean error was +6.7, with a standard deviation of 2.5.", "log₁₀ K of binding": {"ωB97M-V": 7.9, "PBE0-D3(BJ)": 8.5, "r²SCAN-D4": 9.0, "LC-ωPBE-D3(BJ)": 8.1}, "agreement": "The 4 methods agree in sign, and span 1.1, or 14% of ωB97M-V's value. They share the structures and the model of the water, whose errors aren't in that spread.", "in_another_continuum": {"ωB97M-V in C-PCM": 13.0}}], "free_energy's_parts_kJ_per_mol": {"ωB97M-V energy in a vacuum": -877.0, "ωB97M-V SMD solvation": 817.2, "B3LYP-D4 nuclear motion, with spin and symmetry": 15.0, "total with no outer waters": -44.8, "ωB97M-V change to the model with outer waters": 17.9, "total with 12 outer waters": -26.9}, "species": [{"species": "[Ni(H₂O)₆]²⁺", "spin": "triplet", "spins_tried": ["triplet"], "ωB97M-V_⟨S²⟩": 2.003, "coordination_number": 6, "shape": "octahedral", "bonds_to_the_centre": [{"donor": "H₂O", "B3LYP-D4_lengths_Å": [2.083, 2.084, 2.085, 2.086, 2.086, 2.088], "ωB97M-V_bond_orders": [0.17, 0.17, 0.17, 0.17, 0.17, 0.16]}], "ωB97M-V_charges_e": {"Ni": 1.42, "H₂O, on average": 0.1}, "ωB97M-V_spin_on_the_centre": 1.78, "most_positive_proton": {"on": "O", "ωB97M-V_charge_e": 0.436, "B3LYP-D4_bond_length_Å": 0.972}, "ωB97M-V_levels_eV": {"highest filled": -11.33, "lowest empty": 0.349}, "ωB97M-V_dipole_D": 3.65, "ωB97M-V_SMD_solvation_energy_kJ_per_mol": -916.6, "B3LYP-D4_zero_point_energy_kJ_per_mol": 390.5, "B3LYP-D4_symmetric_stretch_of_the_bonds_to_the_centre_cm⁻¹": 361, "symmetry_number": 24, "searched": {"relaxations by the learned potential": 264, "constitutions ranked by DFT": 7, "forms that DFT began to relax": 5}, "its_clusters_with_outer_waters": [{"hydrogen_bonds_given_to_the_outer_waters": 12, "hydrogen_bonds_taken_from_them": 6, "ωB97M-V_charge_on_them_e": 0.51, "B3LYP-D4_bonds_to_the_centre_Å": {"H₂O": [2.1, 2.103, 2.104, 2.112, 2.113, 2.114]}, "ωB97M-V_chemical_potential_less_that_with_no_outer_waters_kJ_per_mol": -19.2}, {"hydrogen_bonds_given_to_the_outer_waters": 12, "hydrogen_bonds_taken_from_them": 5, "ωB97M-V_charge_on_them_e": 0.55, "B3LYP-D4_bonds_to_the_centre_Å": {"H₂O": [2.098, 2.099, 2.101, 2.102, 2.119, 2.124]}, "ωB97M-V_chemical_potential_less_that_with_no_outer_waters_kJ_per_mol": -19.9}, {"hydrogen_bonds_given_to_the_outer_waters": 12, "hydrogen_bonds_taken_from_them": 5, "ωB97M-V_charge_on_them_e": 0.56, "B3LYP-D4_bonds_to_the_centre_Å": {"H₂O": [2.079, 2.094, 2.108, 2.108, 2.121, 2.14]}, "ωB97M-V_chemical_potential_less_that_with_no_outer_waters_kJ_per_mol": -19.3}]}, {"species": "C₇H₅O₂⁻", "spin": "singlet", "ωB97M-V_most_negative_donor's_charge_e": -0.78, "ωB97M-V_levels_eV": {"highest filled": -9.283, "lowest empty": 1.095}, "ωB97M-V_dipole_D": 13.44, "ωB97M-V_SMD_solvation_energy_kJ_per_mol": -278.7, "B3LYP-D4_zero_point_energy_kJ_per_mol": 269.1, "symmetry_number": 2, "searched": {"relaxations by the learned potential": 132, "constitutions ranked by DFT": 1, "forms that DFT began to relax": 1}, "its_clusters_with_outer_waters": [{"hydrogen_bonds_given_to_the_outer_waters": 0, "hydrogen_bonds_taken_from_them": 4, "ωB97M-V_charge_on_them_e": -0.29, "ωB97M-V_chemical_potential_less_that_with_no_outer_waters_kJ_per_mol": -3.8}, {"hydrogen_bonds_given_to_the_outer_waters": 0, "hydrogen_bonds_taken_from_them": 4, "ωB97M-V_charge_on_them_e": -0.3, "ωB97M-V_chemical_potential_less_that_with_no_outer_waters_kJ_per_mol": -1.5}, {"hydrogen_bonds_given_to_the_outer_waters": 0, "hydrogen_bonds_taken_from_them": 4, "ωB97M-V_charge_on_them_e": -0.3, "ωB97M-V_chemical_potential_less_that_with_no_outer_waters_kJ_per_mol": -3.3}]}, {"species": "[Ni(C₇H₅O₂)(H₂O)₅]⁺", "spin": "triplet", "spins_tried": ["triplet"], "ωB97M-V_⟨S²⟩": 2.003, "coordination_number": 6, "shape": "octahedral", "opposite_each_other": ["H₂O and H₂O", "H₂O and H₂O", "H₂O and carboxyl O of C₇H₅O₂"], "bonds_to_the_centre": [{"donor": "carboxyl O of C₇H₅O₂", "B3LYP-D4_lengths_Å": [2.029], "ωB97M-V_bond_orders": [0.21]}, {"donor": "H₂O", "B3LYP-D4_lengths_Å": [2.077, 2.102, 2.102, 2.105, 2.107], "ωB97M-V_bond_orders": [0.18, 0.15, 0.15, 0.16, 0.16]}], "ωB97M-V_charges_e": {"Ni": 1.4, "C₇H₅O₂": -0.74, "H₂O, on average": 0.07}, "ωB97M-V_spin_on_the_centre": 1.78, "most_positive_proton": {"on": "O", "ωB97M-V_charge_e": 0.434, "B3LYP-D4_bond_length_Å": 0.971}, "ωB97M-V_levels_eV": {"highest filled": -9.5, "lowest empty": 0.472}, "ωB97M-V_dipole_D": 18.36, "ωB97M-V_SMD_solvation_energy_kJ_per_mol": -347.4, "B3LYP-D4_zero_point_energy_kJ_per_mol": 598.7, "symmetry_number": 4, "searched": {"relaxations by the learned potential": 176, "constitutions ranked by DFT": 13, "forms that DFT began to relax": 9}, "other_forms": [{"form": "[Ni(C₇H₅O₂)(H₂O)₄]⁺", "spin": "triplet", "shape": "octahedral", "donors": {"carboxyl O of C₇H₅O₂": 2, "H₂O": 4}, "free_energy_above_it_with_no_outer_waters_kJ_per_mol": {"ωB97M-V": 4.7, "PBE0-D3(BJ)": 8.4, "r²SCAN-D4": 7.5, "LC-ωPBE-D3(BJ)": 4.4}}], "B3LYP-D4_harmonic_wavenumbers_cm⁻¹": "20i 23 24 46 48 70 74 96 111 115 121 133 143 146 160 163 187 202 224 265 287 318 329 341 359 412 444 445 449 453 462 471 481 569 572 585 595 603 628 638 692 705 730 840 844 870 976 1012 1018 1037 1041 1041 1088 1154 1157 1179 1314 1369 1423 1467 1517 1553 1577 1580 1586 1587 1606 1640 1653 2960 3180 3190 3198 3211 3213 3745 3749 3750 3751 3795 3818 3822 3824 3825", "B3LYP-D4_atoms_Å": "Ni 0.000 0.000 0.000; O 0.002 -1.948 0.570; C -0.016 -2.982 -0.176; C -0.075 -4.317 0.513; C -0.108 -4.397 1.915; C -0.162 -5.640 2.549; C -0.185 -6.814 1.789; C -0.152 -6.742 0.391; C -0.097 -5.500 -0.244; O 0.014 -2.942 -1.435; H -0.091 -3.480 2.506; H -0.187 -5.693 3.640; H -0.228 -7.787 2.285; H -0.170 -7.658 -0.206; H -0.072 -5.441 -1.333; O -2.080 -0.068 -0.333; O -0.420 0.497 1.998; O 0.256 -0.429 -2.016; O 2.082 0.063 0.300; O 0.098 2.062 -0.399; H 0.195 -1.436 -1.961; H -2.580 0.552 0.221; H -2.328 0.149 -1.247; H -0.451 -0.299 2.553; H 0.244 1.070 2.414; H 1.156 -0.232 -2.320; H 2.399 0.882 0.715; H 2.395 -0.655 0.874; H -0.590 2.584 0.046; H 0.004 2.271 -1.343", "its_clusters_with_outer_waters": [{"hydrogen_bonds_given_to_the_outer_waters": 9, "hydrogen_bonds_taken_from_them": 5, "ωB97M-V_charge_on_them_e": 0.34, "B3LYP-D4_bonds_to_the_centre_Å": {"carboxyl O of C₇H₅O₂": [2.074], "H₂O": [2.091, 2.093, 2.098, 2.108, 2.139]}, "ωB97M-V_chemical_potential_less_that_with_no_outer_waters_kJ_per_mol": -13.5}], "the_first_cluster's_B3LYP-D4_atoms_Å": "Ni 0.000 0.000 0.000; O 0.027 -1.907 0.814; C 0.188 -3.023 0.216; C 0.102 -4.261 1.059; C -0.445 -4.207 2.352; C -0.486 -5.355 3.147; C 0.024 -6.564 2.658; C 0.562 -6.625 1.368; C 0.596 -5.480 0.569; O 0.439 -3.131 -1.014; H -0.837 -3.264 2.734; H -0.916 -5.306 4.150; H -0.003 -7.460 3.283; H 0.959 -7.568 0.984; H 1.019 -5.522 -0.435; O -1.804 -0.455 -0.958; O -1.085 0.654 1.673; O 1.011 -0.638 -1.715; O 1.855 0.375 0.997; O 0.013 1.963 -0.767; H 0.889 -1.618 -1.617; H -2.553 0.081 -0.621; H -1.800 -0.362 -1.942; H -1.014 0.120 2.511; H -0.838 1.573 1.947; H 1.980 -0.480 -1.626; H 1.971 1.331 1.204; H 1.926 -0.135 1.838; H -0.774 2.505 -0.511; H 0.007 1.943 -1.763; O -2.126 3.461 0.096; H -2.824 2.772 0.204; H -2.514 4.166 -0.444; O -1.614 -0.451 -3.678; H -2.432 -0.402 -4.194; H -1.335 -1.405 -3.699; O -0.776 2.162 4.933; H -0.695 2.614 4.063; H -0.018 2.474 5.450; O -0.834 -0.488 4.099; H -0.737 0.402 4.511; H 0.080 -0.822 3.955; O 1.809 3.094 0.954; H 1.302 2.884 0.135; H 2.522 3.697 0.697; O 1.534 -1.419 3.040; H 0.948 -1.744 2.318; H 2.035 -2.216 3.329; O -0.545 3.263 2.378; H -1.160 3.556 1.670; H 0.352 3.359 1.986; O -0.930 -3.069 -3.450; H -0.486 -3.143 -2.578; H -0.292 -3.425 -4.086; O -0.133 1.870 -3.459; H 0.733 1.784 -3.884; H -0.590 1.012 -3.626; O 3.628 -0.067 -1.059; H 3.180 0.058 -0.191; H 4.186 -0.851 -0.948; O -3.503 1.151 0.544; H -4.335 0.942 0.993; H -2.775 0.912 1.167; O 2.689 -3.838 3.791; H 3.408 -4.132 3.211; H 1.953 -4.439 3.587"}], "run_times": ["a search by a learned potential (OrbMol-v2, with a cheap continuum), with single points by B3LYP-D4 in C-PCM water in PySCF, 3 runs (3 to 19 atoms): 18 to 114 s each on 8 vCPUs (AMD EPYC, Intel Xeon).", "relaxation of the likeliest forms by B3LYP-D4 in C-PCM water, in PySCF (19 atoms): 481 s on 8 vCPUs (AMD EPYC).", "a search by a learned potential (OrbMol-v2, with a cheap continuum), with single points and forces by B3LYP-D4 in C-PCM water in PySCF, 2 runs (19 to 30 atoms): 189 to 1,344 s each on 8 vCPUs (AMD EPYC, Intel Xeon).", "relaxation of the likeliest forms by B3LYP-D4 in C-PCM water, in PySCF, 2 runs (3 to 14 atoms): 17 to 75 s each on 4 vCPUs (AMD EPYC).", "vibrations by B3LYP-D4 in C-PCM water, in PySCF, 2 runs (3 to 14 atoms): 5 to 315 s each on 4 vCPUs (AMD EPYC).", "def2-TZVPD single points in PySCF, in four functionals in SMD water, and in ωB97M-V also in C-PCM and a vacuum, 6 runs (3 to 19 atoms): 11 to 470 s each on 4 vCPUs (AMD EPYC, Intel Xeon).", "vibrations by B3LYP-D4 in C-PCM water, in PySCF, 2 runs (19 to 27 atoms): 258 to 1,266 s each on 16 vCPUs (AMD EPYC).", "a search of outer waters by a learned potential (OrbMol-v2, with a cheap continuum), 7 runs (50 to 66 atoms): 633 to 1,250 s each on 32 vCPUs (AMD EPYC, Intel Xeon).", "relaxation with outer waters by B3LYP-D4 in C-PCM water, in PySCF, 6 runs (50 to 55 atoms): 441 to 1,260 s each on 16 vCPUs (AMD EPYC, Intel Xeon).", "vibrations with outer waters by B3LYP-D4 in C-PCM water, in PySCF, 21 runs (50 to 66 atoms): 1,097 to 4,406 s each on 32 vCPUs (AMD EPYC, Intel Xeon).", "def2-TZVPD single points in PySCF, in three functionals in SMD water, 6 runs (50 to 55 atoms): 773 to 1,486 s each on 16 vCPUs (AMD EPYC, Intel Xeon).", "relaxation of the likeliest forms by B3LYP-D4 in C-PCM water, in PySCF (30 atoms): 1,303 s on 16 vCPUs (AMD EPYC).", "def2-TZVPD single points in PySCF, in four functionals in SMD water, and in ωB97M-V also in C-PCM and a vacuum, 4 runs (27 to 30 atoms): 1,192 to 1,417 s each on 8 vCPUs (AMD EPYC).", "vibrations by B3LYP-D4 in C-PCM water, in PySCF (30 atoms): 1,000 s on 32 vCPUs (Intel Xeon).", "relaxation with outer waters by B3LYP-D4 in C-PCM water, in PySCF (66 atoms): 2,731 s on 32 vCPUs (AMD EPYC).", "def2-TZVPD single points in PySCF, in three functionals in SMD water (66 atoms): 1,514 s on 32 vCPUs (AMD EPYC)."]}